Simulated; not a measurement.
{"formula": "UOBr2", "space_group": "Cm", "property": "refractive index and optical absorption", "method": {"name": "r²SCAN+rVV10 by independent particles, moved to HSE06's gap, without excitons, local fields, phonons or spin–orbit coupling", "program": "dft", "known_error": "In our test on PbTe, whose gap spin–orbit coupling nearly closes, this method falsely made it a solar cell of 28% efficiency."}, "notes": ["Spin–orbit coupling, which is left out, splits a partly filled f shell, and may change the gap and this spectrum markedly.", "The onsets share the error of HSE06's gap. We have no test on such magnets, and in our tests on four magnetic dioxides of actinides HSE06 missed the measured gap by 0.3 eV on average.", "The remaining notes are on the crystal's structure and ground state.", "A partly filled 5f shell has several states in r²SCAN, and a calculation can end in one that is up to 0.1 eV per atom above the lowest, with another gap and another ranking of the magnetic orders.", "The ground state's moments on uranium are the spins alone, without the orbital moments that spin–orbit coupling brings. The real moments on uranium, and their order, may be quite different, or they may vanish.", "r²SCAN puts the filled 5f levels of uranium too high and the empty ones too low, so the real gap may be much wider than r²SCAN's, as it was by 1.5 to 2 eV in our tests of three dioxides.", "The ground state's two gaps alone don't show whether spin–orbit coupling has inverted the bands.", "With spin–orbit coupling a gap in r²SCAN+rVV10 is usually too narrow, unless the bands are inverted, so it needn't be nearer the real one than the gap without.", "r²SCAN+rVV10 can choose the wrong magnetic order, or give one to a crystal that really has none."], "caution": "Some of these results are doubtful; see the notes after them.", "values": {"refractive_index_at_long_wavelengths": 2.21, "electronic_permittivity": 4.88, "refractive_index_at_589_nm": 2.43, "refractive_index_at_589_nm_by_polarisation": {"perpendicular to the ab plane": 2.17, "along b": 2.42, "along a": 2.67}, "birefringence_at_long_wavelengths": 0.229, "birefringence_at_589_nm": 0.506, "abbe_number": null, "onset_of_direct_absorption_at_1_per_μm_eV": 2.48, "onset_above_band_gap_eV": 0.01, "onset_of_direct_absorption_at_10_per_μm_eV": 2.51, "direct_absorption_at_589_nm_per_μm": 0, "efficiency_of_an_ideal_solar_cell_0.5_μm_thick_by_direct_absorption_percent": 12.8}, "structure": {"cell": {"a": 6.653, "b": 3.926, "c": 7.605, "beta": 107.16}, "sites": [["U", "2a", 0, 0, 0], ["O", "2a", 0.3345, 0, 0], ["Br", "2a", 0.5713, 0, 0.7138], ["Br", "2a", 0.7644, 0, 0.286]], "relaxed_in": "r²SCAN+rVV10", "starting_structure": "a calculated one from the Alexandria database"}, "ground_state": {"method": "r²SCAN+rVV10", "program": "dft", "energy_above_hull_meV_per_atom": 3, "magnetic_order": "ferromagnetic", "kind_of_order_is_decided_in_this_method": false}, "notes_on_the_results": {"notes": ["Spin–orbit coupling takes much of r²SCAN+rVV10's gap, so this spectrum, which lacks it, may be far from the real one.", "Every transition is moved up by 1.88 eV, which makes the least direct gap 2.47 eV, as in HSE06. That is also its band gap. The calculated cell, of 16 atoms, is nearly 4 copies of a smaller one, whose bands it folds together, so the least direct gap here may be an indirect gap of that smaller cell.", "The transition across r²SCAN+rVV10's least direct gap is forbidden or nearly so: its Kane energy 2|p|²/m is under 0.01 eV. No transition at that point up to 3.0 eV higher has a mean Kane energy of 1 eV. But absorption is strong just above that gap, so the transition across the least direct gap doesn't describe the edge.", "The polarisations' onsets lie close together: their spread, from where one reaches 1 per μm to where all do, is 0.07 eV.", "Up to 9 eV, the mean ε₂, smoothed by 0.1 eV, has peaks of 3.6 at 2.6 eV and 4.2 at 6.4 eV.", "The mean index rises by 0.8628 from 656 to 486 nm, for an Abbe number of 1.7, which doesn't count, since the crystal absorbs at or near those wavelengths.", "Sunlight (AM1.5G) offers 6.6 mA/cm² above the band gap of 2.47 eV, of which a film 500 nm thick on a mirror, with no reflection at its front, absorbs 6.4. With only the radiative loss of a perfect absorber with that gap, a film's efficiency would be 12.8%. That is as uncertain as the absorption near the edge.", "The shift exceeds the gap that it corrects, so the strength of the absorption near the edge is uncertain. Where that absorption is strong, the index is uncertain too, even at long wavelengths. In a magnet one shift for all transitions is crude, and those within an ion's own shell, which colour many such crystals, are missing. Its magnetic order, with its orbitals, has less symmetry than the given structure, and so adds to any difference between polarisations. Domains, or warmth, would average that part out. Local fields would lower the index and the absorption most for light polarised perpendicular to its layers. In our tests on four layered semiconductors, that index less the one within the layers was 0.2 to 0.6 too high, so a large birefringence may be half the real one, and a small one many times too small or of the wrong sign. With uranium, spin–orbit coupling could lower the edge by anything from almost nothing to about 1.2 eV, and no value from this spectrum is corrected for that. If p, d or f levels of uranium form a band edge, spin–orbit coupling mixes them, which can brighten a weak or forbidden transition, though not one that parity forbids. r²SCAN+rVV10 misplaces the f levels of uranium, so the transitions from or to them are unreliable.", "The remaining notes are on the crystal's structure and ground state.", "The magnetic order is undecided, since an order that lay near or below parallel spins in rougher runs has no final run on this structure.", "A distortion to a lower symmetry shifts atoms by up to 0.04 Å, which is averaged out in the structure that is given."]}, "run_times": {"this_property": ["HSE06 single point with band energies (16 atoms, 24 k-points, bands at 7 k-points, spin-polarised): 25 min on 16 vCPUs (AMD EPYC).", "PBEsol+U single point, with its SCF unconverged (16 atoms, 8 k-points, spin-polarised): 4.2 min on 4 vCPUs (Intel Xeon Platinum 8488C).", "PBEsol+U single point, 2 runs (16 atoms, 8 k-points, spin-polarised): 31 s to 3.8 min each on 4 vCPUs.", "PBEsol+U search for the lowest filling of the orbitals (16 atoms, 8 k-points, spin-polarised, light settings): 4.2 min on 4 vCPUs (AMD EPYC).", "HSE06 single point with band energies, with its SCF unconverged, 2 runs (16 atoms, 24 k-points, bands at 7 k-points, spin-polarised): 2.0 to 5.4 min each on 16 vCPUs (AMD EPYC).", "r²SCAN+rVV10 single point with independent-particle optics, with its SCF unconverged (16 atoms, 128 k-points, 119 empty bands, spin-polarised): 6.9 min on 16 vCPUs (AMD EPYC).", "r²SCAN+rVV10 single point with independent-particle optics (16 atoms, 128 k-points, 119 empty bands, k·p interpolation between the k-points, spin-polarised): 22 min on 32 vCPUs (Intel Xeon).", "r²SCAN+rVV10 single point with independent-particle optics (16 atoms, 128 k-points, 1 k-point for the optics, 72 empty bands, spin-polarised): 9.4 min on 16 vCPUs (AMD EPYC).", "Together these used 25 vCPU-hours."]}}